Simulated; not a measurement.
{"formula": "RbK2TlI4", "space_group": "P2/m", "property": "band gap", "method": {"name": "HSE06, without phonons or spin–orbit coupling, but for the values that name the coupling", "program": "dft", "known_error": "In our tests on ten halides of Tl or Pb, HSE06 without spin–orbit coupling missed the measured gap by 0.3 eV on average, either way."}, "notes": ["The change that spin–orbit coupling makes to the gap is from HSE06 made self-consistent with it.", "In our tests on five halides of Tl or Pb, HSE06's gap with the coupling was 0.4 to 1.0 eV narrower than the measured one.", "Coordinates of k are in the reciprocal axes of the conventional cell."], "structure": {"cell": {"a": 8.643, "b": 4.989, "c": 8.683, "beta": 109.35}, "sites": [["Rb", "1a", 0, 0, 0], ["K", "1f", 0, 0.5, 0.5], ["K", "1g", 0.5, 0, 0.5], ["Tl", "1e", 0.5, 0.5, 0], ["I", "2m", 0.2539, 0, 0.7457], ["I", "2n", 0.2584, 0.5, 0.2582]], "relaxed_in": "r²SCAN+rVV10", "starting_structure": "a calculated one from the Alexandria database"}, "values": {"band_gap_eV": 4.26, "gap_type": "indirect", "valence_top_at": "zone-boundary point k = (0, 0, 0.5)", "conduction_bottom_at": "zone-boundary point k = (0.5, 0, 0)", "least_direct_gap_eV": 4.3, "least_direct_gap_at": "zone-boundary point k = (0, 0, 0.5)", "band_gap_with_spin_orbit_eV": 3.87, "gap_type_with_spin_orbit": "indirect, but nearly direct", "least_direct_gap_with_spin_orbit_eV": 3.9}, "ground_state": {"method": "r²SCAN+rVV10", "program": "dft", "energy_above_hull_meV_per_atom": 9, "band_gap_eV": 3.85, "band_gap_with_spin_orbit_eV": 3.45, "magnetic_order": "none"}, "run_times": {"this_property": ["HSE06 single point with band energies, 2 runs (8 atoms): 11 s (12 k-points, bands at 2 k-points) and 15 s (18 k-points, bands at 7 k-points) on 16 vCPUs (Intel Xeon).", "HSE06+SOC single point with band energies (8 atoms, 12 k-points, bands at 2 k-points): 1.8 min on 16 vCPUs (Intel Xeon).", "Together these used 35 vCPU-minutes."]}}